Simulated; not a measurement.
{"material": "A free film of rutile (P4₂/mnm) TiO2 with (110) faces, 8 layers of cations thick, at its crystal's own lattice, bare", "series": ["A free film of rutile (P4₂/mnm) TiO2 with (110) faces, at its crystal's own lattice, bare. What changes is the thickness.", "A free film of a compound in the phase rutile (P4₂/mnm) with (110) faces, 8 layers of cations thick, at its crystal's own lattice, bare. What changes is the compound."], "method": "Plane-wave PAW DFT in VASP 6.6.1, with static nuclei and a 600 eV cutoff, on a neutral periodic film of Ti16O32 with 14 Å of vacuum and a dipole correction. It was cut from the crystal's r²SCAN+rVV10 structure (indexed on a cell of 4.584, 4.584 and 2.951 Å at 90.0°, 90.0° and 90.0°), with a face of 2.951 × 6.483 Å at 90.0°. Energies are on a 4×1 k-mesh that is shifted off Γ. Levels are on a 4×2 one with Γ, which can miss a band's edge, and so are HSE06's energies, as differences from r²SCAN+rVV10's. One-shot HSE06 is HSE06's energy and levels on r²SCAN+rVV10's orbitals, without self-consistency. There is no vibrational energy, substrate or electrode. The learned potential PET-MAD, with an electrostatic term of ours, relaxed 121 arrangements of a face on 1 cut between the layers of cations, with the inside held, and then 10 whole films. With its steps, r²SCAN+rVV10 relaxed 1 structure. No larger cell was searched, and no other phase unless the film fell into it. Every atom was free, with no symmetry. The other functionals' values are single points on that structure and on its crystal's. By our own marks, a film keeps its phase if at most a twentieth of its middle layers' bonds break, as few are new, and as vectors they lie within 0.35 Å of the crystal's on average. A bond that moves by over 1.2 Å counts as broken.", "known_errors": ["r²SCAN+rVV10's bare surface energies, as means over Wulff shapes, against 17 measured on oxides, nearly all by calorimetry on powders: 28% off on average (our mark is 25%), and 7 are too large in size; the changes between them are 79% off (mark 50%), and 37 of 49 go the right way. This missed our marks. The measurements disagree too: monoclinic ZrO2 has 3.45 J/m² by its heat of solution (Radha et al., 2009), and 1.93 by that of adsorbing water (Drazin and Castro, 2015).", "r²SCAN+rVV10's shifts of the outer atoms, against 18 from diffraction on TiO2, Al2O3, MgO and ZnO: 64% off on average (our mark is 40%), and 12 are too large in size; 16 of 18 have the right sign. This missed our marks.", "The crystals' ionisation energies in HSE06, one-shot or self-consistent, against 9 from photoemission on oxides and GaN: 7% off on average (our mark is 10%), and 3 are too large in size; the changes between them are 71% off (mark 50%), and 24 of 27 go the right way. This missed our marks.", "A search with twice the effort, from another seed, found a lower form, by over 0.02 J/m², in 0 of 40 bare films that keep their phase. The largest gain was 0.00 J/m², or 0% of their mean surface energy.", "The records give the forms so found, but a film with no such start may have missed as much.", "In PBEsol, Quantum ESPRESSO's energies for each area differ from VASP's by 1.1% on average, in 82 of our bare films.", "On average over the 83 of our bare TiO2 films that had both, one-shot HSE06 differs from self-consistent HSE06 by 1.2% in the energy for each area, -0.04 eV (-0.4%) in the ionisation energy and +0.40 eV (+10.1%) in the gap.", "All these functionals put the anatase, brookite and α-PbO₂-type crystals under rutile, but calorimetry has the first two 27 and 7 meV per cation over it (Ranade et al., 2002), so comparisons of TiO2's phases are biased against rutile."], "thickness_at_the_crystal's_density_nm": 2.59, "r²SCAN+rVV10_phase": "Of the 54 bonds that its middle has as cut, it has broken 0, and it has made 0 new. As vectors they lie 0.12 Å from the crystal's. The coordination there is 5.8. So it keeps its phase.", "energies": {"about": "The film's energy over that of its crystal, for the area of its two faces, so it's their mean.", "surface_energy_J_per_m2": {"r²SCAN+rVV10": 0.886, "r²SCAN": 0.641, "PBEsol": 0.565, "LDA": 0.828, "one-shot HSE06": 0.508, "spread_as_percent_of_the_main_value": 43}, "the_compound's_usual_phase": "rutile (P4₂/mnm)", "the_film's_energy_over_that_phase's_crystal_meV_per_cation": {"r²SCAN+rVV10": 132.3, "r²SCAN": 95.6, "PBEsol": 84.3, "LDA": 123.6, "one-shot HSE06": 75.7}}, "r²SCAN+rVV10_stress": {"about": "The film's stress beyond its crystal's, as the mean of its two faces. It's positive where a face would shrink, and x is along the cell's first axis.", "surface_stress_N_per_m": {"xx": 1.67, "yy": 2.53, "xy": 0.01}}, "levels_eV": {"the_top's_vacuum_over_the_bottom's": {"r²SCAN+rVV10": 0.0, "r²SCAN": 0.0, "PBEsol": 0.0, "LDA": 0.0}, "about_the_edges": "Against the vacuum beside each face. The film's own edges are its last filled and first empty levels, wherever in the film they lie. The crystal's edges are those of the bulk, placed by the mean potential at the middle layers' cations, so they leave out surface states and confinement.", "the_film's_own_edges": {"r²SCAN+rVV10": {"top": {"ionisation_energy": 7.58, "electron_affinity": 5.27}, "bottom": {"ionisation_energy": 7.58, "electron_affinity": 5.28}, "gap": 2.3}, "one-shot HSE06": {"top": {"ionisation_energy": 8.27, "electron_affinity": 4.36}, "bottom": {"ionisation_energy": 8.27, "electron_affinity": 4.36}, "gap": 3.91}}, "the_crystal's_edges": {"r²SCAN+rVV10": {"top": {"ionisation_energy": 7.48, "electron_affinity": 5.28}, "bottom": {"ionisation_energy": 7.48, "electron_affinity": 5.28}, "gap": 2.2}, "one-shot HSE06": {"top": {"ionisation_energy": 8.16, "electron_affinity": 4.35}, "bottom": {"ionisation_energy": 8.16, "electron_affinity": 4.35}, "gap": 3.81}}}, "r²SCAN+rVV10_structure": {"about": "Coordinations are Hoppe's effective ones, with their weighted bond lengths. An anion's charge is Bader's, with its hydrogens'. A face's anions are those down to 1.2 Å under its outer layer of cations.", "space_group_within_0.05_A": "P2/m", "its_cut_leaves_two_like_faces": true, "the_crystal": {"coordination": 6.0, "bond_A": 1.954, "bader_charge_e": 2.37, "anions": ["4 O on 3 cations at 1.95 Å, -1.18 e"]}, "layers_of_cations_from_the_top": {"coordination": [5.0, 5.6, 5.8, 5.8, 5.8, 5.8, 5.6, 5.0], "bond_A": [1.916, 1.942, 1.948, 1.95, 1.95, 1.948, 1.942, 1.916], "bader_charge_e": [2.31, 2.35, 2.35, 2.36, 2.36, 2.35, 2.35, 2.31]}, "spacings_between_them_A": [3.253, 3.318, 3.233, 3.294, 3.233, 3.318, 3.253], "their_changes_from_the_crystal's_percent": [0.4, 2.4, -0.3, 1.6, -0.3, 2.4, 0.4], "each_face's_anions_and_any_foreign_ones_inside": {"top": ["1 O on 2 cations at 1.82 Å, -1.03 e", "2 O on 3 cations at 1.97 Å, -1.20 e"], "bottom": ["1 O on 2 cations at 1.82 Å, -1.03 e", "2 O on 3 cations at 1.97 Å, -1.20 e"]}, "cell_A": [[2.951, 0.0, 0.0], [0.0, 6.483, 0.0], [0.0, 0.0, 39.5]], "fractional_positions": {"O": "0.9989 0.9975 0.8224; 0.4990 0.6856 0.7929; 0.4990 0.3089 0.7928; 0.9989 0.9973 0.7579; 0.9989 0.4986 0.7389; 0.4988 0.1967 0.7074; 0.4989 0.8004 0.7072; 0.9988 0.4985 0.6742; 0.9988 0.9993 0.6566; 0.4986 0.6940 0.6240; 0.4988 0.3046 0.6239; 0.9986 0.9993 0.5921; 0.9985 0.4998 0.5731; 0.4983 0.1957 0.5415; 0.4985 0.8039 0.5414; 0.9983 0.4998 0.5087; 0.9983 0.0003 0.4913; 0.4981 0.6962 0.4586; 0.4983 0.3044 0.4585; 0.9982 0.0002 0.4269; 0.9985 0.5009 0.4079; 0.4983 0.1955 0.3761; 0.4985 0.8062 0.3760; 0.9981 0.5008 0.3434; 0.9981 0.0015 0.3258; 0.4979 0.6996 0.2928; 0.4981 0.3033 0.2927; 0.9980 0.0014 0.2611; 0.9978 0.5023 0.2421; 0.4977 0.1907 0.2072; 0.4977 0.8140 0.2071; 0.9976 0.5022 0.1776", "Ti": "0.4989 0.9971 0.7956; 0.9990 0.4973 0.7842; 0.9988 0.9990 0.7118; 0.4988 0.4993 0.7033; 0.4990 0.9993 0.6268; 0.9988 0.4993 0.6203; 0.9979 0.9997 0.5446; 0.4978 0.4997 0.5388; 0.4985 0.0000 0.4612; 0.9985 0.5001 0.4554; 0.9972 0.0009 0.3797; 0.4974 0.5009 0.3732; 0.4981 0.0009 0.2967; 0.9978 0.5011 0.2882; 0.9978 0.0023 0.2158; 0.4974 0.5025 0.2044"}}, "run_times": ["a crystal's r²SCAN+rVV10 relaxation in VASP, with steps from PET-MAD (6 atoms): 218 s on 8 vCPUs (AMD EPYC).", "a search of the faces with the learned potential PET-MAD, 2 runs (48 atoms): 250 to 500 s each on 16 vCPUs (Intel Xeon).", "a film's r²SCAN+rVV10 relaxation in VASP, with steps from PET-MAD, 2 runs (48 atoms): 906 to 2,285 s each on 16 vCPUs (AMD EPYC, Intel Xeon).", "a film's single points in VASP, in r²SCAN+rVV10, r²SCAN, PBEsol and the LDA, with Bader's charges by critic2 (48 atoms): 1,367 s on 16 vCPUs (AMD EPYC).", "a film's one-shot HSE06 single point in VASP, after one in r²SCAN+rVV10 (48 atoms): 1,530 s on 16 vCPUs (AMD EPYC).", "a crystal's single points in VASP, in r²SCAN+rVV10, r²SCAN, PBEsol and the LDA, with Bader's charges by critic2, 2 runs (6 atoms): 115 to 170 s each on 8 vCPUs (AMD EPYC).", "a crystal's one-shot HSE06 single point in VASP, after one in r²SCAN+rVV10, 2 runs (6 atoms): 105 to 351 s each on 8 vCPUs (AMD EPYC)."]}